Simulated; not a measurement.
{"formula": "AgBF4", "space_group": "Cmcm", "property": "lattice thermal conductivity", "of": {"temperature_K": 300}, "method": {"name": "harmonic phonons by finite displacements in r²SCAN", "program": "Our DFT code for the forces and phonopy 4.13 for the interpolation, with our own scripts for the force constants and sums", "known_error": "In our tests of r²SCAN, 11 of 136 crystals with a measured structure had an imaginary mode, and in 7 crystals whose lowest mode was at 20i to 73i cm⁻¹, VASP's lay within 9 cm⁻¹ of it."}, "notes": ["Wavevectors q are in the reciprocal axes of the conventional cell.", "The remaining notes are on the crystal's structure and ground state.", "r²SCAN puts Cu's and Ag's filled d levels too high, so such a compound's gap is typically 1 to 2 eV too narrow, and can close."], "caution": "The crystal's structure or ground state is in some doubt; see the notes after the results.", "values": {"conductivity_W_per_m_K": null}, "structure": {"cell": {"a": 6.994, "b": 6.365, "c": 7.198}, "sites": [["Ag", "4c", 0, 0.1595, 0.25], ["B", "4c", 0, 0.6572, 0.25], ["F", "8f", 0, 0.2135, 0.5924], ["F", "8g", 0.1624, 0.5275, 0.25]], "relaxed_in": "r²SCAN", "starting_structure": "a calculated one from the Open Quantum Materials Database"}, "ground_state": {"method": "r²SCAN", "program": "our DFT code", "energy_above_hull_meV_per_atom": 12, "magnetic_order": "none"}, "notes_on_the_results": {"notes": ["No conductivity was calculated, since the Boltzmann equation needs every phonon to be real.", "There are imaginary modes at 5 of the 10 wavevectors that were calculated. The lowest calculated mode is 27i cm⁻¹ at the zone-boundary point q = (1, 0, 0). It has 100% of its kinetic energy on F. F moves furthest. So the crystal would distort at 0 K, unless zero-point motion prevents it. Heat can make such a structure stable, which harmonic phonons can't show.", "The remaining notes are on the crystal's structure and ground state.", "The crystal's relaxation moved far from the starting structure.", "The crystal lies 12 meV per atom above another structure of this formula, a measured one (COD 1509210) in space group Pnma."]}, "run_times": {"this_property": ["Our DFT code, r²SCAN single point, 51 runs: from 12 s (12 atoms, 64 k-points) to 50 s (24 atoms, 32 k-points) on 4 vCPUs (Intel Xeon), summing to 26 min.", "Our DFT code, r²SCAN single point, 23 runs (48 atoms, 16 k-points): 9 to 29 s each on 16 vCPUs, summing to 8.0 min.", "Our DFT code, r²SCAN DFPT permittivity and Born charges with their ground state (12 atoms, 72 k-points, further k-points of its own for the field's response): 8 s on 16 vCPUs (AMD EPYC).", "phonopy, phonon spectrum and thermal properties from given force constants (12 atoms): 2 s on 4 vCPUs (AMD EPYC).", "phonopy, phonon density of states from given force constants (12 atoms): 2 s on 4 vCPUs (AMD EPYC).", "Together these used 3.9 vCPU-hours."]}}